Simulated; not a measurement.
{"formula": "LiLuCuAl", "space_group": "F-43m", "property": "optical response and colour of a metal", "method": {"name": "r²SCAN", "program": "dft", "known_error": "In our tests on 21 metals, its reflectance near 633 nm missed the measured one by 4 percentage points in the median, but by 19 to 28 in copper, TiN and AuAl₂, and in an earlier test by 38 in VN."}, "notes": ["The spectrum is that of independent particles, without local fields or spin–orbit coupling. The free electrons' damping isn't calculated, but taken as 0.1 eV. The transitions between bands are smeared by 0.1 eV, and their lifetimes, which would smooth peaks and dips, are left out.", "A reflectance is a flat surface's at normal incidence, and the colour is that of its mirror reflection in daylight. They and ε are means over polarisations. The film is free-standing and has that mean ε, and the sunlight is AM1.5G. The sphere is far smaller than the wavelength, and a value for a range is a mean over photon energy. The dip is the lowest clear local minimum from 390 to 750 nm, and its place is only rough.", "r²SCAN puts the filled d bands of Cu too high, so any transitions from them begin too low, in a true metal by some tenths of an eV."], "caution": "Some of these results are doubtful; see the notes after them.", "values": {"unscreened_plasma_energy_of_free_electrons_eV": null, "lowest_plasmon_eV": null, "interband_onset_eV": 0.66, "reflectance_percent": {"450 nm": 43, "550 nm": 46, "633 nm": 48, "650 nm": 49}, "permittivity_at_633_nm": {"ε1": 4.7, "ε2": 18}, "dip_in_reflectance": {"wavelength_nm": 450, "reflectance_percent": 43}, "interband_ε2": {"0.5 eV": 0.02, "0.75 eV": 6.4, "1 eV": 41, "1.25 eV": 34, "1.5 eV": 27, "2 eV": 17, "3 eV": 15, "5 eV": 9.6}, "colour_CIELAB": {"L*": 74, "a*": 0, "b*": 3, "C*": 3}, "sunlight_absorbed_by_an_opaque_piece_percent": 49, "daylight_through_a_10_nm_film_percent": 27, "absorption_of_a_small_sphere_in_water_um2_per_um3": {"400 to 700 nm": 13, "700 to 1350 nm": 4.0}, "mean_interband_ε2_from_800_to_2500_nm": 24}, "structure": {"cell": {"a": 6.363}, "sites": [["Li", "4a", 0, 0, 0], ["Lu", "4c", 0.25, 0.25, 0.25], ["Cu", "4b", 0.5, 0.5, 0.5], ["Al", "4d", 0.75, 0.75, 0.75]], "relaxed_in": "r²SCAN", "starting_structure": "a calculated one from the Open Quantum Materials Database"}, "ground_state": {"method": "r²SCAN", "program": "dft", "energy_above_hull_meV_per_atom": 18, "magnetic_order": "none"}, "notes_on_the_results": {"notes": ["In this method it is a semimetal, whose few free carriers depend on how the Fermi level is smeared. Their plasma energy comes out about 1.4 eV, which is too rough to count as a value, and the plasmon gets none either.", "Up to 8 eV, the mean ε₂ of the transitions between bands has local peaks of 40 at 1.1 eV and 17 at 3.4 eV. It first reaches 1 at 0.66 eV.", "The absorption of a small sphere of it in water has no strong, clear peak between 0.5 and 5 eV, but rises to 56 μm² per μm³ by 5 eV. The sphere's plasmon needs ε₁ near −3.5 and a small ε₂.", "The remaining notes are on the crystal's structure and ground state.", "The ground state's bands, in r²SCAN, touch or overlap only slightly, and that functional can close a real gap."]}, "run_times": {"this_property": ["r²SCAN single point with independent-particle optics (4 atoms, 1,024 k-points, 52 bands, k·p interpolation between the k-points): 21 s on 4 vCPUs (Intel Xeon)."]}}